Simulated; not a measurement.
{"formula": "Ti2TaB", "space_group": "Cmcm", "property": "Bader charges", "method": {"name": "r²SCAN, with Bader's analysis of the density", "program": "our DFT code", "known_error": "In our tests on over 100 crystals, our DFT code's and VASP's mean charges of an element differed by 0.01 e in the median, and by about 0.3 e at most, in perchlorates, where our DFT code's match a calculation with all the electrons."}, "notes": ["A Bader charge is not an oxidation state: in a salt it's usually smaller, and in an alloy it also counts how the atoms share the space.", "Our own script averages the atoms' charges, and gives any maximum of the density on a bond between two like atoms of a non-metal or metalloid to those atoms.", "Electrons between the atoms, as in an electride, count as an atom's unless the density has a maximum there.", "The values leave out spin–orbit coupling."], "values": {"mean_charges_e": {"Ti": 1.12, "Ta": -0.29, "B": -1.96}, "mean_basin_volumes_Å3": {"Ti": 10.7, "Ta": 21.0, "B": 14.3}}, "structure": {"cell": {"a": 3.23, "b": 9.506, "c": 7.388}, "sites": [["Ti", "8f", 0, 0.1425, 0.0532], ["Ta", "4c", 0, 0.4265, 0.25], ["B", "4c", 0, 0.7395, 0.25]], "relaxed_in": "r²SCAN", "starting_structure": "a calculated one from the Alexandria database"}, "ground_state": {"method": "r²SCAN", "program": "our DFT code", "energy_above_hull_meV_per_atom": 90, "magnetic_order": "none"}, "run_times": {"this_property": ["Our DFT code, r²SCAN single point with Bader charges (8 atoms, 800 k-points): 42 s on 4 vCPUs (Intel Xeon)."]}}